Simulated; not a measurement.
{"formula": "Ta2N", "space_group": "P-31m", "property": "dilute substitutional solute", "of": {"solute": "Co"}, "method": {"name": "r²SCAN supercell, relaxed in a fixed cell and corrected for its strain", "program": "dft", "known_error": "In pure non-magnetic metals, plain r²SCAN missed 22 measured heats of solution by 0.13 eV on average and up to 0.5, 32 changes of volume by 0.6 Å³ and up to 3.8, with transition metals' the worst, and 18 bindings with a vacancy by 0.07 eV and up to 0.2, and all three heats at saturation were 0.3 to 0.7 eV too high; no compound was checked."}, "notes": ["One atom of Co took the place of one of Ta or N in a supercell of 72 atoms that repeats every 9.9 Å, and the atoms were relaxed in the fixed cell. Each of three unlike sites was calculated.", "No site between the atoms was calculated. Each relaxation kept its starting symmetry, so a lower form with less would have been missed. Zero-point motion and the entropy of vibrations are left out.", "An element's sites are numbered in the order in which the structure lists them.", "The values leave out spin–orbit coupling."], "structure": {"cell": {"a": 5.292, "c": 4.928}, "sites": [["Ta", "6k", 0.3333, 0, 0.2466], ["N", "1a", 0, 0, 0], ["N", "2d", "1/3", "2/3", 0.5]], "relaxed_in": "r²SCAN", "starting_structure": "a calculated one from the Materials Project"}, "values": {"replaces": "Ta", "heat_of_solution_from_its_element_eV": 2.0, "chemical_potential_of_the_replaced_atom_for_that_heat_from_its_element_eV": -0.39, "heat_of_solution_at_saturation_eV": 2.15, "change_of_volume_Å3_per_solute_atom": -3.2, "solute_moment_μB": 1.9}, "ground_state": {"method": "r²SCAN", "program": "dft", "energy_above_hull_meV_per_atom": 0, "magnetic_order": "none"}, "notes_on_the_results": {"notes": ["Its heat of solution on Ta is 2.00 eV, counted from ferromagnetic fcc Co (space group Fm-3m, lower in r²SCAN than its usual form). That is for the growth of the host that favours the solute most, with a chemical potential, counted from the element at 0 K, of −0.39 eV for Ta, in equilibrium with solid TaN from the Materials Project. It would be 2.80 eV on N2 and 3.37 eV on N1, in the growth that favours each. At saturation the heat on Ta is 2.15 eV, with chemical potentials, counted from the elements at 0 K, of −0.14 eV for Co and −0.39 eV for Ta, in equilibrium with solid TaN from the Materials Project and solid Ta₄Co₂N from the Materials Project. The higher that is, the less dissolves. r²SCAN puts the magnetic metal Co too low in energy beside many of its compounds, so a heat that is counted from it may be some tenths of an eV too high, above all where the solute loses its moment.", "Relaxing moves the nearest atoms: 3 N by 0.02 Å outwards on average. By the cell's stress and the host's bulk modulus, each atom of Co would shrink the crystal by 3.2 Å³, or 24% of a mean atom's volume. The Co has a moment of 1.89 μB. A real solute's may fluctuate or be screened, which this calculation can't show, and its size and heat depend on it."]}, "run_times": {"this_property": ["Choice of a supercell: 2 s on 16 vCPUs (Intel Xeon).", "r²SCAN single point, 3 runs (9 atoms, 1,200 k-points): 18 to 19 s each on 4 vCPUs (AMD EPYC), summing to 55 s.", "r²SCAN single point, 6 runs (72 atoms): from 69 s (150 k-points) to 6.7 min (150 k-points, spin-polarised) on 16 vCPUs (AMD EPYC), summing to 15 min.", "r²SCAN relaxation in a fixed cell, 7 runs (72 atoms, 3×3×3 k-mesh): from 22 s (4 steps) to 3.0 min (spin-polarised, 6 steps) on 16 vCPUs, summing to 9.0 min.", "Together these used 6.5 vCPU-hours.", "Its runs, timed or not, include those on the perfect crystal, but not any shared ones behind its elements' energies and its competing phases."]}}